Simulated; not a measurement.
{"material": "amorphous As₄₁Te₅₉", "nominal_atomic_percent": {"As": 41.0, "Te": 59.0}, "how_its_cells_were_made": "A learned potential (a NEP) cooled 6 melts of about 100 atoms (starting temperature 1200 K) at 0.7 K/ps, under 0.3 GPa, and another, PET-MAD, annealed them. VASP, in r²SCAN+rVV10 without spin, then relaxed each glass's atoms and volume at 0 K. The melts were cooled under a load, which was chosen to bring six trial glasses near their measured densities. So fast a quench leaves more disorder than a real glass has, and the composition may really crystallise or unmix.", "cell": "Number 6 of 6. One cell's values scatter about the glass's.", "atoms_in_the_cell": {"As": 42, "Te": 60}, "structure": {"method": "A learned potential's quench, last relaxed in r²SCAN+rVV10 by our DFT code.", "cubic_cell_side_angstrom": 14.975, "positions_angstrom": {"As": [[14.59, 11.9, 6.18], [6.78, 14.8, 12.67], [7.8, 8.47, 9.81], [6.39, 0.4, 9.4], [0.54, 13.01, 14.55], [10.51, 7.26, 4.31], [13.71, 0.34, 12.04], [7.58, 3.38, 13.43], [9.21, 1.62, 12.79], [14.32, 2.73, 12.43], [1.6, 5.4, 11.92], [5.92, 0.81, 6.98], [5.54, 1.98, 12.92], [0.75, 1.59, 5.88], [4.2, 14.27, 9.83], [1.56, 2.94, 11.32], [9.93, 8.77, 2.44], [3.82, 2.1, 7.17], [8.31, 11.83, 2.77], [1.18, 4.77, 2.58], [2.64, 8.88, 1.51], [11.29, 4.6, 12.09], [13.41, 14.93, 3.86], [3.78, 5.77, 10.76], [4.17, 7.14, 2.44], [7.16, 4.84, 11.41], [13.44, 0.67, 6.19], [2.1, 0.35, 7.56], [5.11, 5.43, 12.83], [12.32, 11.24, 14.12], [11.67, 10.49, 2.95], [13.28, 10.04, 1.1], [9.29, 5.89, 14.67], [13.65, 8.06, 12.08], [12.58, 10.48, 6.62], [7.68, 12.91, 8.58], [11.24, 7.44, 0.2], [7.86, 9.58, 3.59], [1.94, 7.48, 14.59], [13.8, 9.08, 8.33], [9.8, 4.63, 1.95], [13.09, 3.81, 10.56]], "Te": [[4.06, 11.46, 3.21], [13.28, 9.05, 4.52], [4.62, 8.79, 5.85], [12.24, 5.03, 6.85], [9.83, 1.95, 2.51], [10.89, 14.01, 3.73], [2.6, 14.39, 0.54], [4.57, 10.49, 0.6], [0.06, 2.67, 1.37], [6.84, 10.71, 7.28], [3.01, 13.35, 5.93], [3.76, 2.51, 4.55], [0.08, 6.93, 1.43], [9.16, 10.14, 5.79], [13.06, 5.84, 13.73], [6.73, 14.32, 0.34], [1.69, 5.03, 7.57], [10.17, 13.43, 7.95], [4.75, 13.19, 12.17], [0.08, 6.71, 10.26], [5.05, 2.49, 10.36], [7.37, 3.03, 6.78], [8.36, 5.64, 3.88], [5.48, 4.79, 5.7], [2.21, 1.92, 14.46], [8.22, 11.37, 0.15], [11.76, 1.83, 9.38], [13.02, 2.56, 3.67], [1.12, 10.11, 7.51], [8.8, 6.89, 11.84], [10.5, 12.99, 14.92], [7.22, 2.15, 3.3], [12.04, 5.65, 2.86], [14.52, 6.38, 6.12], [13.85, 13.69, 7.94], [5.49, 1.73, 1.14], [4.02, 8.32, 10.42], [0.59, 9.38, 13.34], [11.3, 2.74, 13.97], [13.51, 10.71, 10.46], [1.95, 0.3, 3.87], [6.22, 13.14, 3.59], [3.45, 4.87, 1.29], [9.75, 0.25, 5.93], [1.15, 14.34, 11.76], [5.07, 6.91, 7.94], [13.53, 14.73, 14.67], [1.15, 11.92, 10.05], [10.72, 9.27, 13.35], [2.81, 6.99, 4.69], [14.86, 11.94, 2.0], [11.04, 6.37, 8.97], [8.58, 11.84, 10.81], [8.23, 6.6, 8.06], [5.69, 7.89, 13.46], [9.33, 2.58, 10.35], [4.05, 12.01, 8.46], [0.62, 2.82, 8.78], [7.09, 6.94, 0.78], [10.05, 9.84, 9.59]]}}, "density": {"method": "The volume that VASP's r²SCAN+rVV10 gave after the learned potential's quench.", "known_error": "It was about 4% under the measured density in 32 chalcogenide glasses and films.", "g_per_cm3": 5.34}, "thermal_conductivity": {"method": "Calculated by the harmonic theory of Allen and Feldman, in r²SCAN+rVV10 without spin, by our plane-wave PAW DFT code. That relaxed the cell's atoms again at its volume, to 0.003 eV/Å, and found its force constants by perturbation theory, at 300 eV and Γ. They were interpolated to 4×4×4 wavevectors. The long-ranged forces of the Born charges are left out in this cell, and the levels there are smeared by 0.05 eV. A mode's diffusivity sums its couplings to the others by the heat flux, and we gave that sum's delta function a Gaussian's standard deviation of 0.29 meV, which is four spacings of the lower half of the modes. The modes have Bose–Einstein statistics, and the structure is frozen at every temperature. Anharmonicity, the long free paths of sound waves, any electrons' heat and a film's interfaces are left out.", "known_error": "It usually reads low, and it failed its check on changes. For about 35 chalcogenide glasses and films at room temperature, it gave a median of about 0.75 of the measured value, and 0.6 to 1.15 for eight in ten. Most bulk selenides read about 0.7, as did Ge₂Sb₂Te₅, the best-measured film, while one laboratory's films and two Te-rich glasses mostly read high. It followed the changes among bulk Ge–Ga–Se glasses, but among like tellurides it did worse than assuming none. Other temperatures are unchecked, and many such glasses soften or crystallise below 600 K.", "at_300_k_w_per_m_k": 0.131, "along_x_y_and_z_at_300_k_w_per_m_k": [0.136, 0.128, 0.129], "by_temperature_w_per_m_k": {"100 K": 0.124, "150 K": 0.128, "200 K": 0.13, "250 K": 0.131, "300 K": 0.131, "400 K": 0.132, "500 K": 0.132, "600 K": 0.132}, "notes_on_the_results": {"cautions": ["Its response to a field was very uneven, or off by over 10% by the program's estimate, so it was run again without the field."]}}, "run_times": ["r²SCAN+rVV10 relaxation, perturbation theory with a field and Allen–Feldman sums in our DFT code (102 atoms): 3,349 s on 16 vCPUs (AMD EPYC).", "r²SCAN+rVV10 relaxation, perturbation theory and Allen–Feldman sums in our DFT code (102 atoms): 3,554 s on 16 vCPUs (AMD EPYC)."]}